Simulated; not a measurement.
{"formula": "HgIn2Se4", "space_group": "I-4", "property": "relaxed structure and ground state", "method": {"name": "r²SCAN+rVV10", "program": "dft", "spin_orbit_shift_from": {"band gap": "r²SCAN+rVV10+SOC", "formation energy": "r²SCAN+rVV10+SOC"}, "in_general": "The crystal is relaxed with density functional theory in a plane-wave PAW code, using r²SCAN+rVV10, with spin. That is r²SCAN, a meta-GGA functional, with the nonlocal rVV10 term for dispersion forces. DFT starts from a learned potential's guess (PET-MAD or PET-OMat) where that lies near the starting structure, and from the starting structure too where the guess goes far. A few collinear magnetic orders are tried wherever a moment survives, and the relaxation keeps the starting symmetry unless such an order lowers it. All this is at 0 K, for perfectly ordered crystals, without zero-point energy, spin–orbit coupling or a Hubbard U."}, "structure": {"cell": {"a": 5.877, "c": 11.575}, "sites": [["Hg", "2a", 0, 0, 0], ["In", "2b", 0, 0, 0.5], ["In", "2c", 0, 0.5, 0.25], ["Se", "8g", 0.2217, 0.2674, 0.639]], "relaxed_in": "r²SCAN+rVV10", "starting_structure": "a measured one from the Crystallography Open Database", "before_relaxation": {"space_group": "I-4", "cell": {"a": 5.764, "c": 11.8}, "sites": [["Hg", "2a", 0, 0, 0], ["In", "2b", 0, 0, 0.5], ["In", "2c", 0, 0.5, 0.25], ["Se", "8g", 0.23, 0.27, 0.637]]}}, "values": {"volume_Å3_per_atom": 28.55, "density_g_per_cm3": 6.2, "formation_energy_eV_per_atom": -0.576, "cohesive_energy_eV_per_atom": 2.98, "band_gap_eV": 1.0, "least_direct_gap_eV": 1.0, "formation_energy_with_spin_orbit_eV_per_atom": -0.58, "band_gap_with_spin_orbit_eV": 0.88, "magnetic_order": "none"}, "measured": ["Measured at an unlisted temperature: a = 5.764 Å and c = 11.800 Å (Hahn et al., Zeitschrift für anorganische und allgemeine Chemie 279, 241, 1955; COD 1537377). The relaxed volume is 2.0% larger. In the measured cell, the relaxed fractional coordinates put every atom within 0.06 Å of its measured place."], "notes_on_the_results": {"notes": ["Relaxed HgIn₂Se₄: space group I-4, 7 atoms in the primitive cell, 28.55 Å³ per atom, 6.20 g/cm³", "Neighbours: Hg has 4 Se at 2.67 Å [HgSe₄ tetrahedron]. In1 has 4 Se at 2.60 Å [InSe₄ tetrahedron, angles 104 to 113°]. In2 has 4 Se at 2.61 Å [InSe₄ tetrahedron, angles 104 to 121°]. Se has 2 In at 2.60 and 2.61 Å and 1 Hg at 2.67 Å.", "Formation energy: −0.576 eV per atom, from solid Hg (space group R-3m), fcc In (space group Fm-3m) and trigonal Se (space group P3_121).", "Magnetism: no moments survive from a start with parallel spins.", "Band gap (r²SCAN+rVV10): 1.00 eV, direct, at Γ.", "Band gap in r²SCAN+rVV10, with spin–orbit coupling: 0.88 eV, against 1.00 eV without it. With it the gap is direct, or nearly so.", "In r²SCAN+rVV10 the coupling lowers the formation energy by 0.004 eV per atom, to −0.580."]}, "run_times": {"this_calculation": ["r²SCAN+rVV10 single point, 4 runs (7 atoms): from 6 s (75 k-points) to 29 s (200 k-points) on 4 vCPUs (Intel Xeon), summing to 66 s.", "r²SCAN+rVV10 relaxation (7 atoms, 4×4×4 k-mesh, 6 steps): 19 s on 4 vCPUs (Intel Xeon).", "r²SCAN+rVV10 relaxation (7 atoms, 5×5×5 k-mesh, 2 steps): 6 s on 16 vCPUs (Intel Xeon).", "r²SCAN+rVV10 single point with band energies (7 atoms, 128 k-points, bands at 97 k-points): 10 s on 16 vCPUs (Intel Xeon).", "r²SCAN+rVV10 single point with band energies (7 atoms, 128 k-points, bands at 3 k-points): 8 s on 4 vCPUs (Intel Xeon).", "r²SCAN+rVV10+SOC single point with band energies, 2 runs (7 atoms, 75 k-points): 10 s (with a search for the band edges over many further k-points) and 38 s (bands at 9 k-points) on 16 vCPUs.", "Together these used 23 vCPU-minutes."]}}